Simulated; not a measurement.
{"formula": "Sr5Zn2Ga5", "space_group": "C2/m", "property": "Bader charges", "method": {"name": "r²SCAN, with Bader's analysis of the density", "program": "our DFT code", "known_error": "In our tests on over 100 crystals, our DFT code's and VASP's mean charges of an element differed by 0.01 e in the median, and by about 0.3 e at most, in perchlorates, where our DFT code's match a calculation with all the electrons."}, "notes": ["Sites are numbered by element in the order of the structure's list, and are given only where an element's atoms differ by 0.05 e or more.", "A Bader charge is not an oxidation state: in a salt it's usually smaller, and in an alloy it also counts how the atoms share the space.", "Our own script averages the atoms' charges, and gives any maximum of the density on a bond between two like atoms of a non-metal or metalloid to those atoms.", "Electrons between the atoms, as in an electride, count as an atom's unless the density has a maximum there."], "caution": "The crystal's structure or ground state is in some doubt; see the notes after the results.", "values": {"mean_charges_e": {"Sr": 1.31, "Zn": -0.6, "Ga": -1.07}, "charges_of_unlike_sites_e": {"Ga1": -0.89, "Ga2": -0.89, "Ga3": -1.34}, "mean_basin_volumes_Å3": {"Sr": 21.8, "Zn": 24.8, "Ga": 36.0}}, "structure": {"cell": {"a": 16.18, "b": 4.338, "c": 12.065, "beta": 126.88}, "sites": [["Sr", "2a", 0, 0, 0], ["Sr", "4i", 0.3043, 0, 0.4129], ["Sr", "4i", 0.3701, 0, 0.1718], ["Zn", "4i", 0.395, 0, 0.7367], ["Ga", "2c", 0, 0, 0.5], ["Ga", "4i", 0.0626, 0, 0.3349], ["Ga", "4i", 0.3012, 0, 0.8486]], "relaxed_in": "r²SCAN", "starting_structure": "a calculated one from the Alexandria database"}, "ground_state": {"method": "r²SCAN", "program": "our DFT code", "energy_above_hull_meV_per_atom": 112, "magnetic_order": "ferromagnetic"}, "notes_on_the_results": {"notes": ["The remaining notes are on the crystal's structure and ground state.", "DFT often gives a metal weak moments that the real one lacks, so this one's may not be real."]}, "run_times": {"this_property": ["Our DFT code, r²SCAN single point with Bader charges (12 atoms, 300 k-points, spin-polarised): 1.7 min on 16 vCPUs (Intel Xeon)."]}}